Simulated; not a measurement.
{"formula": "Yb2O2(CN2)", "space_group": "P-3m1", "property": "surface energy and band edges", "of": {"face": "(1 0 -1 0)", "termination": "half a plane of CN2, with YbO at 1.05 Å beneath it as cut"}, "method": {"name": "r²SCAN on a slab", "program": "dft", "known_error": "Magnets with a gap are untested, and on ten faces of other crystals ionisation energies were on average 0.8 eV too low in r²SCAN and 0.4 eV off in HSE06, and up to 1.7 and 1.1 too low."}, "notes": ["The slab was started in the crystal's magnetic order, and no other was tried at the face.", "Its f electrons can settle in other orbitals than the crystal's, which isn't checked directly. In our tests that moved a metal's surface energy by about 0.1 J/m², and made an oxide's far too high.", "The moments are sizes, for each element's outermost atoms, however deep those lie. Each is within a sphere whose radius is about 0.4 of its atom's shortest bond, so a change in that bond at the face changes the value by that alone.", "The cut leaves half of one plane on each side, and a face that ends in a whole plane can have very different values.", "The cut breaks 10.2 Yb–N (2.51 Å) and 6.8 Yb–O (2.19 Å) bonds per nm², for the two new faces together.", "The slab's atoms weren't shaken in DFT, so any distortion that orders the orbitals at the face may have been missed. In our tests with a U on six faces whose ions have a choice of orbitals, shaking lowered two surface energies, by 12 and 23%.", "The slab is bare and stoichiometric. A learned potential (PET-OMat) chose its cut and starting positions, from which r²SCAN relaxed it, with its middle held. A reconstruction may have been missed.", "The values leave out spin–orbit coupling.", "The remaining notes are on the crystal's structure and ground state.", "r²SCAN binds trivalent Yb too weakly, by about 0.6 eV for each Yb atom beyond its usual error, and divalent YbCl₂ by 0.4, in our tests against measurement. It also puts Yb's filled 4f levels too high, which narrows the gap of a compound of divalent Yb or closes it.", "Beside the open 4f shell of trivalent Ce, Eu or Yb, the gap in r²SCAN usually opens at the 4f levels, and was 4 to 8 times too narrow in our tests on five oxides.", "r²SCAN can choose the wrong magnetic order, or give one to a crystal that really has none."], "caution": "The crystal's structure or ground state is in some doubt; see the notes after the results.", "structure": {"cell": {"a": 3.638, "c": 8.073}, "sites": [["Yb", "2d", "1/3", "2/3", 0.3226], ["C", "1a", 0, 0, 0], ["O", "2d", "1/3", "2/3", 0.6025], ["N", "2c", 0, 0, 0.1519]], "relaxed_in": "r²SCAN", "starting_structure": "a calculated one from the Materials Project", "slab": {"atoms": 84, "thickness_A": 18.9, "surface_cell": {"a": 7.28, "b": 8.85, "gamma": 65.7}}}, "values": {"surface_energy_J_per_m2": 1.16, "ionisation_energy_eV": 5.56, "electron_affinity_eV": 5.16, "gap_at_face_eV": 0.4, "tensile_surface_stress_averaged_over_directions_N_per_m": 0.0, "outer_atoms_move_out_from_slab_middle_A": {"C": -0.25, "N": {"least": -0.62, "greatest": 0.11}}, "moment_within_spheres_of_topmost_atoms_μB": {"Yb": 0.85}, "their_moment_within_spheres_in_the_crystal_μB": {"Yb": 0.93}}, "ground_state": {"method": "r²SCAN", "program": "dft", "energy_above_hull_meV_per_atom": 0, "magnetic_order": "ferromagnetic", "kind_of_order_is_decided_in_this_method": false}, "notes_on_the_results": {"notes": ["A calculation of the band edges in HSE06 failed.", "The remaining notes are on the crystal's structure and ground state.", "The magnetic order is undecided, since the lowest states are too close to rank with confidence.", "The gap depends on the order: in r²SCAN and on the same k-points, another state, with opposed spins and no net moment, has a gap that is 0.11 eV wider."]}, "run_times": {"this_property": ["The learned potential PET-OMat, screening and relaxations of candidate slabs, 3 runs (at most 96 atoms): from 34 s (1 face) to 5.0 min (12 faces) on 16 vCPUs (AMD EPYC), summing to 8.4 min.", "r²SCAN relaxation in a fixed cell, 6 runs (spin-polarised, cell with vacuum): from 11 s (14 atoms, 49 k-points, 4 steps) to 2.4 min (84 atoms, 16 k-points, 6 steps) on 16 vCPUs (AMD EPYC), summing to 6.8 min.", "r²SCAN single point, 7 runs (spin-polarised): from 16 s (14 atoms, 176 k-points) to 1.7 min (84 atoms, 16 k-points, cell with vacuum) on 16 vCPUs (AMD EPYC), summing to 6.5 min.", "r²SCAN single point, 5 runs (spin-polarised): from 10 s (7 atoms, 320 k-points) to 77 s (28 atoms, 10 k-points, cell with vacuum) on 4 vCPUs (AMD EPYC), summing to 2.7 min.", "r²SCAN single point with band energies, 3 runs (spin-polarised, cell with vacuum): from 17 s (21 atoms, 64 k-points, bands at 16 k-points) to 2.5 min (84 atoms, 16 k-points, bands at 13 k-points) on 16 vCPUs (AMD EPYC), summing to 5.0 min.", "r²SCAN single point with band energies, 2 runs (7 atoms, bands at 1 k-point, spin-polarised): 5 s (72 k-points) and 7 s (243 k-points) on 4 vCPUs (AMD EPYC).", "HSE06 single point with band energies (7 atoms, 72 k-points, bands at 1 k-point, spin-polarised): 44 s on 16 vCPUs (AMD EPYC).", "HSE06 single point, with its SCF unconverged, 3 runs (spin-polarised, cell with vacuum): from 5.0 min (28 atoms, 10 k-points) to 32 min (56 atoms, 9 k-points) on 16 vCPUs (AMD EPYC), summing to 62 min.", "HSE06 single point, 2 runs (spin-polarised, cell with vacuum): 16 min (14 atoms, 25 k-points) and 38 min (28 atoms, 10 k-points) on 16 vCPUs (AMD EPYC).", "Together these used 39 vCPU-hours.", "These runs were for 3 cuts of its faces together."]}}